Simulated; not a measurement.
{"formula": "LaCo5P2", "space_group": "Immm", "property": "plasma frequency and Fermi velocity", "method": {"name": "r²SCAN", "program": "The DFT code and BoltzTraP2 26.3.1", "known_error": "In our tests on 28 metals, its plasma frequencies missed the measured ones by 13% in the median and were mostly too high, most of all in the magnets Fe and FeSn, at 1.7 and 2.6 times the measured."}, "notes": ["BoltzTraP2 interpolated the bands from 832 irreducible k-points. The sums over the Fermi surface are at 300 K, without spin–orbit coupling. The plasma frequency is Drude's, unscreened. All electrons are taken to have one mean free path λ, which isn't calculated. Correlations that make electrons heavier are left out.", "These are the figures of the magnetic order that is given, and can change much with that order.", "The remaining notes are on the crystal's structure and ground state.", "r²SCAN puts the magnetic metals Cr, Fe and Co too low in energy beside many of their compounds, so one that has been made can seem unstable, most of all where that element is among its competing phases.", "r²SCAN can give a metal moments that are too large, or that the real one lacks, and can choose the wrong order."], "structure": {"cell": {"a": 3.709, "b": 6.344, "c": 8.92}, "sites": [["La", "2a", 0, 0, 0], ["Co", "2d", 0.5, 0, 0.5], ["Co", "8l", 0, 0.1863, 0.3484], ["P", "4j", 0.5, 0, 0.2618]], "relaxed_in": "r²SCAN", "starting_structure": "a calculated one from the Alexandria database"}, "values": {"plasma_frequency_eV": 2.79, "rms_fermi_velocity_1e5_m_per_s": 2.42, "resistivity_times_mean_free_path_1e-16_ohm_m2": 16.6, "lowest_plasma_frequency_eV": 2.43, "highest_plasma_frequency_eV": 3.15, "resistivity_times_mean_free_path_along_best_axis_1e-16_ohm_m2": 12.7, "resistivity_times_mean_free_path_along_worst_axis_1e-16_ohm_m2": 22.3, "spin_polarisation_of_current_percent": 16}, "ground_state": {"method": "r²SCAN", "program": "dft", "energy_above_hull_meV_per_atom": 186, "magnetic_order": "ferrimagnetic"}, "notes_on_the_results": {"notes": ["The plasma frequency is 3.15 eV along a, 2.76 along b and 2.43 along c, with a root mean square of 2.79.", "The resistivity times λ is 12.7 × 10⁻¹⁶ Ω m² along a, 17.5 along b and 22.3 along c, with a harmonic mean of 16.6.", "The mean plasma frequency is 2.13 eV for the majority spin and 1.81 eV for the minority spin, which add in squares. In these sums the two spins have 0.29 and 0.38 states per eV and atom, with root-mean-square velocities of 2.80 and 2.08 × 10⁵ m/s. With one relaxation time, the current's spin polarisation is 16%, in favour of the majority spin."]}, "run_times": {"this_property": ["r²SCAN single point with band energies, 6 runs (8 atoms, 1,152 k-points, spin-polarised): from 21 s (bands at 123 k-points) to 30 s (bands at 320 k-points) on 16 vCPUs (AMD EPYC), summing to 2.7 min.", "BoltzTraP2, band interpolation and Boltzmann transport, 3 runs (8 atoms, 13 bands): from 7 s (123 irreducible k-points) to 10 s (832 irreducible k-points) on 4 vCPUs (AMD EPYC), summing to 24 s.", "Together these used 45 vCPU-minutes."]}}